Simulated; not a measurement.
{"material": "amorphous Ta₈₂Al₁₈ oxide", "nominal_atomic_percent": {"Al": 5.42, "O": 69.88, "Ta": 24.7}, "how_its_cells_were_made": "The learned potential PET-MAD-S 1.6 cooled 6 melts of about 100 atoms (starting temperature 4300 to 4400 K) at 94 to 97 K/ps, with its pressure corrected to DFT's, to 45% of their starting temperature, and then to 300 K in a few ps. VASP, in r²SCAN+rVV10 without spin, then relaxed each glass's atoms and volume at 0 K. Springs kept the hot anions from pairing. So fast a quench leaves more disorder than a real glass has, and the composition may really crystallise or unmix.", "cells": 6, "density": {"method": "The volume that VASP's r²SCAN+rVV10 gave after the learned potential's quench.", "known_error": "It was 4% from the measured density (root mean square) in 45 oxide glasses and dense films.", "g_per_cm3": 7.01}, "thermal_conductivity": {"method": "Calculated by the harmonic theory of Allen and Feldman, in r²SCAN+rVV10 without spin, by our plane-wave PAW DFT code. That relaxed each cell's atoms again at its volume, to 0.003 eV/Å, and found its force constants by perturbation theory, at 500 eV and Γ. They were interpolated to 4×4×4 wavevectors, with the long-ranged forces of the Born charges. A mode's diffusivity sums its couplings to the others by the heat flux, and we gave that sum's delta function a Gaussian's standard deviation of 1.1 to 1.2 meV, which is four spacings of the lower half of the modes. The modes have Bose–Einstein statistics, and the structure is frozen at every temperature. Anharmonicity, the long free paths of sound waves, any electrons' heat and a film's interfaces are left out.", "known_error": "It usually reads low, and it failed its check on films. For about 55 bulk oxide glasses at room temperature, it gave a median 0.8 of the measured value, and 0.65 to 1.1 for eight in ten. About a quarter of those were measured as diffusivities, which we multiplied by our own heat capacities. For 19 oxide and nitride films the median was 0.8 too, but that range was 0.5 to 1.6, and it predicted the changes between one laboratory's films no better than assuming none. In–Zn and In–Ga–Zn oxides read 0.45 to 0.75, and no oxide of Hf or Zr could be checked. Other temperatures are nearly unchecked, and the cold values can be much lower still, as Si₃N₄'s was at 100 K.", "numerical_tests": "In tests on three to fourteen oxide cells each, other k-points, a higher cutoff or HSE06 moved the value at 300 K by under 2%. Twice the atoms moved Al₂O₃'s by 2%, and SiO₂'s by −1 ± 8%. VASP's force constants, with our own sum, agreed within 3% in two cells.", "cautions": ["Some of these results are doubtful; see the notes after them."], "at_300_k_w_per_m_k": 0.682, "its_standard_error_over_the_cells": 0.02, "by_cell_at_300_k_w_per_m_k": {"1": 0.613, "2": 0.674, "3": 0.708, "4": 0.736, "5": 0.69, "6": 0.67}, "thermal_diffusivity_at_300_k_mm2_per_s": 0.309, "by_temperature_w_per_m_k": {"100 K": 0.351, "150 K": 0.474, "200 K": 0.564, "250 K": 0.631, "300 K": 0.682, "400 K": 0.75, "500 K": 0.791, "600 K": 0.816}, "notes_on_the_results": {"cautions": ["In cell 5, some interpolated modes away from Γ are imaginary, and are left out."]}}, "minimum_thermal_conductivity": {"method": "Cahill and Pohl's formula, for comparison, with the speeds of sound from Voigt's averages of VASP's r²SCAN+rVV10 elastic constants. For those a learned potential proposed how the ions follow a strain.", "known_error": "For about 75 oxides and nitrides, the value at 300 K was a median 1.0 times the measured one, and 0.7 to 1.6 for eight in ten. Such cells' Young's moduli average about a fifth under the measured ones, so the speeds are probably a tenth low.", "longitudinal_and_transverse_speeds_km_per_s": [4.05, 2.27], "at_300_k_w_per_m_k": 0.78, "at_high_temperature_w_per_m_k": 0.84}, "thermodynamics": {"method": "Our harmonic sums over the same r²SCAN+rVV10 modes of our DFT code, at constant volume.", "known_error": "They weren't checked against measurements. They leave out anharmonicity, expansion, the glass transition and the configurational entropy.", "heat_capacity_j_per_g_k": {"100 K": 0.132, "150 K": 0.196, "200 K": 0.246, "250 K": 0.285, "300 K": 0.314, "400 K": 0.354, "500 K": 0.378, "600 K": 0.393}, "vibrational_entropy_at_300_k_j_per_k_and_mole_of_atoms": 19.5, "zero_point_energy_mev_per_atom": 74.6}, "vibrations": {"method": "Our sums over the same harmonic r²SCAN+rVV10 modes and Allen–Feldman diffusivities of our DFT code, with the cells pooled. A participation ratio is 1 where all atoms share a mode's energy equally.", "known_error": "They weren't checked against measurements. In four cells of various glasses, VASP's wavenumbers agreed within about 5 cm⁻¹ (root mean square). So small a cell describes the lowest band poorly, and overstates a localised mode's participation ratio.", "columns": ["per cent of the modes", "their mean diffusivity in mm²/s", "per cent of the conductivity at 300 K", "their mean participation ratio at Γ", "per cent of the infrared intensity at Γ, by the Born charges of every cell"], "by_wavenumber_per_cm": {"0 to 100": [10.5, 0.515, 24.0, 0.23, 0.7], "100 to 200": [16.5, 0.331, 23.3, 0.34, 4.1], "200 to 300": [15.8, 0.302, 18.9, 0.4, 10.6], "300 to 400": [13.5, 0.278, 13.4, 0.36, 13.3], "400 to 500": [11.8, 0.196, 7.2, 0.26, 11.8], "500 to 600": [8.6, 0.178, 4.0, 0.18, 14.0], "600 to 700": [8.1, 0.225, 3.8, 0.2, 22.6], "700 to 800": [5.3, 0.251, 2.3, 0.19, 12.0], "800 to 900": [4.2, 0.338, 1.8, 0.2, 6.3], "900 to 1000": [4.6, 0.253, 1.2, 0.14, 3.8], "1000 to 1100": [1.1, 0.092, 0.1, 0.07, 0.7]}}, "dielectric_response": {"method": "Perturbation theory in r²SCAN+rVV10 by our DFT code, on a shifted 2×2×2 mesh, with the ions' part from the harmonic modes at Γ. One soft mode can dominate that part in a cell, so these are medians over every cell.", "known_error": "These weren't themselves checked against measurements. In 356 oxide cells both constants were a median 2% above those of a method in VASP, whose static constant erred by about 25% against measured oxides. That one was 1.6 to 1.8 times too high for five of nine films with much La or Zr, and only 0.4 to 0.6 of the four highest measured constants, those of Nb₂O₅, SrTa₂O₆, LaLuO₃ and a bismuth borate.", "electronic_dielectric_constant": 3.99, "static_dielectric_constant": 17.7, "mean_born_charges_e": {"Al": 3.34, "O": -2.38, "Ta": 5.99}}, "run_times": ["r²SCAN+rVV10 relaxation, perturbation theory with a field and Allen–Feldman sums in our DFT code, 6 runs (99 to 100 atoms): 351 to 576 s each on 16 vCPUs (AMD EPYC, Intel Xeon)."]}